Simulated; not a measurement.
{"formula": "Zr4CuInN2", "space_group": "P-6m2", "property": "Bader charges", "method": {"name": "r²SCAN, with Bader's analysis of the density", "program": "our DFT code", "known_error": "In our tests on over 100 crystals, our DFT code's and VASP's mean charges of an element differed by 0.01 e in the median, and by about 0.3 e at most, in perchlorates, where our DFT code's match a calculation with all the electrons."}, "notes": ["Sites are numbered by element in the order of the structure's list, and are given only where an element's atoms differ by 0.05 e or more.", "A Bader charge is not an oxidation state: in a salt it's usually smaller, and in an alloy it also counts how the atoms share the space.", "Our own script averages the atoms' charges, and gives any maximum of the density on a bond between two like atoms of a non-metal or metalloid to those atoms.", "Electrons between the atoms, as in an electride, count as an atom's unless the density has a maximum there."], "structure": {"cell": {"a": 3.285, "c": 14.126}, "sites": [["Zr", "2g", 0, 0, 0.3245], ["Zr", "2h", "1/3", "2/3", 0.1468], ["Cu", "1a", 0, 0, 0], ["In", "1d", "1/3", "2/3", 0.5], ["N", "2i", "2/3", "1/3", 0.2357]], "relaxed_in": "r²SCAN", "starting_structure": "a calculated one from the Open Quantum Materials Database"}, "values": {"mean_charges_e": {"Zr": 1.55, "Cu": -1.32, "In": -0.96, "N": -1.97}, "charges_of_unlike_sites_e": {"Zr1": 1.46, "Zr2": 1.64}, "mean_basin_volumes_Å3": {"Zr": 14.4, "Cu": 21.9, "In": 27.3, "N": 12.5}}, "ground_state": {"method": "r²SCAN", "program": "our DFT code", "energy_above_hull_meV_per_atom": 105, "magnetic_order": "none"}, "run_times": {"this_property": ["Our DFT code, r²SCAN single point with Bader charges (8 atoms, 900 k-points): 47 s on 4 vCPUs (Intel Xeon)."]}}